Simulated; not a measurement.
{"formula": "BaMg6Al2", "space_group": "P4/mmm", "property": "optical response and colour of a metal", "method": {"name": "r²SCAN", "program": "dft", "known_error": "In our tests on 21 metals, its reflectance near 633 nm missed the measured one by 4 percentage points in the median, but by 19 to 28 in copper, TiN and AuAl₂, and in an earlier test by 38 in VN."}, "notes": ["The spectrum is that of independent particles, without local fields or spin–orbit coupling. The free electrons' damping isn't calculated, but taken as 0.1 eV. The transitions between bands are smeared by 0.1 eV, and their lifetimes, which would smooth peaks and dips, are left out.", "A reflectance is a flat surface's at normal incidence, and the colour is that of its mirror reflection in daylight. They and ε are means over polarisations. The film is free-standing and has that mean ε, and the sunlight is AM1.5G. The sphere is far smaller than the wavelength, and a value for a range is a mean over photon energy. The dip is the lowest clear local minimum from 390 to 750 nm, and its place is only rough.", "The lowest plasmon is taken as the first energy at which ε₁ rises through zero with an ε₂ under 2, or under 5 if that zero is sharp. The strongest peak of energy loss can lie far higher. Over 8 eV ε₁ often grazes zero, so the plasmon can be many eV wide, and another zero could have counted. Its energy hasn't been tested against measurement."], "values": {"unscreened_plasma_energy_of_free_electrons_eV": 4.9, "least_unscreened_plasma_energy_over_polarisations_eV": 4.76, "polarisation_of_plasmon_and_onset": "none, as they are those of the mean ε", "lowest_plasmon_eV": 10.84, "interband_onset_eV": null, "reflectance_percent": {"450 nm": 71, "550 nm": 70, "633 nm": 73, "650 nm": 72}, "permittivity_at_633_nm": {"ε1": -18, "ε2": 23}, "dip_in_reflectance": {"wavelength_nm": 500, "reflectance_percent": 69}, "interband_ε2": {"0.5 eV": 46, "0.75 eV": 37, "1 eV": 31, "1.25 eV": 54, "1.5 eV": 36, "2 eV": 21, "3 eV": 9.4, "5 eV": 1.6}, "plasmonic_quality_−ε1/ε2_at_633_nm": 0.77, "colour_CIELAB": {"L*": 87, "a*": 2, "b*": 0, "C*": 2}, "sunlight_absorbed_by_an_opaque_piece_percent": 29, "daylight_through_a_10_nm_film_percent": 20, "width_of_hyperbolic_range_eV": 0.0, "absorption_of_a_small_sphere_in_water_um2_per_um3": {"400 to 700 nm": 12, "700 to 1350 nm": 3.4}, "mean_interband_ε2_from_800_to_2500_nm": 40}, "structure": {"cell": {"a": 4.817, "c": 9.764}, "sites": [["Ba", "1a", 0, 0, 0], ["Mg", "1b", 0, 0, 0.5], ["Mg", "1d", 0.5, 0.5, 0.5], ["Mg", "4i", 0, 0.5, 0.2953], ["Al", "2h", 0.5, 0.5, 0.1377]], "relaxed_in": "r²SCAN", "starting_structure": "a calculated one from the Alexandria database"}, "ground_state": {"method": "r²SCAN", "program": "dft", "energy_above_hull_meV_per_atom": 18, "magnetic_order": "none"}, "notes_on_the_results": {"notes": ["The free electrons' plasma energy is 4.90 eV (4.8 across c and 5.2 along c). The mean ε₁ first rises through zero at 0.99 eV, but with an ε₂ of 33 that is too damped to count as a plasmon. The lowest zero that is sharp, or has little loss, is the plasmon at 10.84 eV.", "Up to 8 eV, the mean ε₂ of the transitions between bands has a local peak of 55 at 1.3 eV. It is already over 1 at 0.3 eV, the lowest energy that is looked at, so no onset is given. A clear window, in which it stays under 1 just above the plasmon, is looked for only where the plasmon lies under 5 eV.", "The absorption of a small sphere of it in water has no strong, clear peak between 0.5 and 5 eV, but rises to 361 μm² per μm³ by 5 eV. The sphere's plasmon needs ε₁ near −3.5 and a small ε₂.", "From 0.95 eV to 1.26 eV, ε₁ is negative for one polarisation and positive for another. But to count as hyperbolic it has to be larger in size than ε₂ in both, and no such range is 0.05 eV wide. Within that stretch it comes nearest at 1.01 eV, where ε is 6.7 + 30i across c and −8.7 + 42i along c."]}, "run_times": {"this_property": ["r²SCAN single point with independent-particle optics (9 atoms, 294 k-points, 68 empty bands, k·p interpolation between the k-points): 13 min on 4 vCPUs (AMD EPYC)."]}}